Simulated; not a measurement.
{"property": "core-level binding energies and their shifts (XPS)", "surface": "bare Si(100), with buckled dimers (p(2×2))", "species": "B2H6 (diborane), after a reaction on the surface. 1 of its B is bonded to 1 Si of the surface; 1 of its H is bonded to 1 Si of the surface. It has rearranged. Within the adsorbate 1 B–H bond opened.", "structure_from": "r²SCAN+rVV10 in our DFT code relaxed it, after a search with a learned potential. That search was for the whole adsorbate and met this product on the way, so other products may lie lower, and the barrier to it wasn't calculated. In that functional it lies at -1.28 eV from the clean slab and the free adsorbate.", "series": ["Core levels of the products of the adsorption of B2H6 on the bare (100) faces of group IV, changing the crystal", "Core levels of the products of the adsorption of B2H6 on Si(100), changing how the surface is ended"], "slab": "The slab was cut from the bulk crystal, with 7 atomic layers and an H-capped back. The lowest 2 layers and their H are held. Here its cell has 56 Si, 22 H and 2 B in all, on 1.18 nm², which makes 0.85 of the added species per nm². The p(2×2) buckling stands in for the real face's closely related c(4×2).", "definition": "A binding energy is the energy that takes one electron out of that atom's core shell, with the other electrons relaxed and the nuclei held, as in the main line of an X-ray photoelectron spectrum (XPS). It counts from the clean face's vacuum level, with the substrate's own lines held where they are on the clean face, as spectra are aligned in practice. A measured spectrum counts from the sample's Fermi level, and so lies several eV lower, so it's the distances between the lines here, the substrate's included, that compare with one. A shift is this line less the other, so that a positive one is a higher binding energy. Its initial-state part is the change in the depth of the shell's Kohn–Sham level without a hole, and its final-state part is the rest, which is negative where the hole is better screened. Satellites, multiplets and vibrations are left out.", "method": "Plane-wave PAW DFT in VASP 6.6.1, in r²SCAN, HSE06 and PBEsol, all on that one structure, with a cutoff of 450 eV, real-space projectors, Gaussian smearing of 0.05 eV, a shifted 2×2 mesh, and the Coulomb kernel cut off across the vacuum. The PAW files are Si_GW, H and B. Each energy is the difference of two self-consistent total energies, with and without the hole (ΔSCF). The hole is spherical and has no spin, and the rest of the core is frozen. The runs have no spin. The electron leaves the slab. Our own classical correction turns the thin slab, with a hole in every cell, into a thick solid with one hole. It treats the hole as a charge in a layered dielectric (after Komsa and Pasquarello, Phys. Rev. Lett. 110, 095505, 2013), whose permittivity is the slab's own answer to a field in r²SCAN. With a hole the bands' fillings are held, with few or no empty bands, so VASP's warnings of too few bands and of their order are expected. The energy is minimised until a step gains under 3 meV, or for at most 16 steps (twice, if those still gain over 30), in PBEsol from the ground state's orbitals, and then in each other functional from the last one's. That aims at the state which grows out of the ground state, though where the hole pulls an empty level down, electrons can drift into it. HSE06 took one point of that mesh, plus r²SCAN's change from there to the whole mesh. Charges are Bader's, from critic2, and count the hole's own. They're only a rough guide to a shift, since a hole makes its atom's basin swell, and the border between two atoms of one element moves easily. So a species' gain of Bader electrons overstates what the hole draws from the slab, most of all where its atom is bonded to the surface. A bond here is a distance within about 0.4 Å of the sum of two covalent radii.", "scale": "The calculation gives only differences, so each functional is made to match one measured line of each element, which no shift depends on: B 1s at 199.98 eV in BCl3 gas (as given by Beach, 1985); Si 2p3/2 at 107.1 eV in SiH4 gas (our estimate from the 107.3 eV that Ozaki et al., 2016 give for Si 2p, which we take for the doublet's centre).", "known_errors": "Our lab check was on bare and ended faces of Si, Ge, diamond and SiC, small organic molecules on Si and Ge, and bare III–V faces. r²SCAN missed 31 measured shifts between two lines of one element in one sample by 0.12 eV on average, or 25% of their mean size (HSE06 by 0.12 eV and PBEsol by 0.14 eV), and by 0.6 at most, and had the right sign in 24 of the 25 of 0.2 eV or more. It missed 6 distances between lines of unlike elements by 0.17 eV on average, or 0.06% (HSE06 by 0.16 eV and PBEsol by 0.24 eV), and by 0.3 at most. In a change of those from one species or surface to another it missed by 0.23 eV, or 25% of the changes' mean size. That met our own marks. It had no case like this one, with such a species on this sort of substrate, so these values' errors may be larger. On the molecules by which we chose the PAW files, r²SCAN's shifts differed on average from those of all-electron PySCF, whose whole core relaxes, by 0.10 eV for B (3%; 5 molecules; 0.12 eV in the final-state part alone) and 0.18 eV for Si (7%; 6 molecules; 0.11 eV in the final-state part alone). In tests on a few insulators and semiconductors, a line moved by 0.03 eV on average and 0.16 at most with the holes twice as far apart, at the same coverage (21 holes, in PBEsol); by 0.03 eV on average and 0.10 at most with a thicker slab (9 holes, in PBEsol); by 0.01 eV on average and 0.08 at most with a finer k-mesh (15 holes, in PBEsol); by 0.03 eV on average and 0.13 at most with a cutoff of 600 eV and exact projectors (9 holes, in r²SCAN). No shift of a surface species from a free molecule was checked against measurements, and such a one also has the error of the face's vacuum level. The lines are for this coverage, and include the field of the species in the other cells. In three PBEsol tests outside metals, a quarter of the coverage moved a line by 0.14 to 0.37 eV, or 14 to 27% of the species' change to the vacuum level. A line also depends on its structure: bonds 0.02 Å shorter moved one molecule's Hf 4f by 0.22 eV.", "substrate": {"about": "Its own lines are of a hole on one atom near the clean slab's middle, which is only 4 Å under its outermost atoms, moved by their initial-state shifts to the mean of that element's atoms there.", "binding_energy_eV": {"Si 2p3/2": {"r²SCAN": 104.24, "HSE06": 104.29, "PBEsol": 104.34}}, "standard_deviation_of_those_atoms'_levels_in_r²SCAN_eV": {"Si": 0.17}, "electronic_permittivity_in_the_slab's_middle_in_r²SCAN": 12.5, "change_of_the_vacuum_level_from_the_clean_face's_in_r²SCAN_eV": 0.19}, "lines": [{"line": "B 1s", "atom": "B1", "which_is": "B in B2H6, bonded to 3 H, and to Si of the surface", "atoms_like_it_with_itself": 1, "bond_lengths_ang": {"H": [1.19, 1.2, 1.34], "surface Si": [2.03]}, "height_over_the_clean_face's_outermost_heavy_atom_ang": 1.8, "binding_energy_eV": {"r²SCAN": 193.37, "HSE06": 193.24, "PBEsol": 193.62}, "shifts": [{"from": "free B2H6's B bonded to 4 H and B", "eV": {"r²SCAN": -3.43, "HSE06": -3.41, "PBEsol": -3.39}, "initial-state_part_in_r²SCAN_eV": -0.66, "final-state_part_in_r²SCAN_eV": -2.77}], "in_r²SCAN": {"bader_charge_without_and_with_the_hole_e": [0.98, -0.57], "species'_gain_of_bader_electrons_with_the_hole": 0.69, "correction_for_the_hole's_images_already_included_eV": 2.69}}, {"line": "B 1s", "atom": "B2", "which_is": "B in B2H6, bonded to 4 H", "atoms_like_it_with_itself": 1, "bond_lengths_ang": {"H": [1.19, 1.2, 1.28, 1.33]}, "height_over_the_clean_face's_outermost_heavy_atom_ang": 2.0, "binding_energy_eV": {"r²SCAN": 194.24, "HSE06": 194.11, "PBEsol": 194.36}, "shifts": [{"from": "free B2H6's B bonded to 4 H and B", "eV": {"r²SCAN": -2.57, "HSE06": -2.54, "PBEsol": -2.65}, "initial-state_part_in_r²SCAN_eV": 0.22, "final-state_part_in_r²SCAN_eV": -2.79}], "in_r²SCAN": {"bader_charge_without_and_with_the_hole_e": [1.73, -0.08], "species'_gain_of_bader_electrons_with_the_hole": 0.45, "correction_for_the_hole's_images_already_included_eV": 2.65}}, {"line": "Si 2p3/2", "atom": "Si3", "which_is": "surface Si bonded to 3 Si, and to B of the species", "atoms_like_it_with_itself": 1, "bond_lengths_ang": {"Si": [2.36, 2.36, 2.37], "species B": [2.03]}, "height_over_the_clean_face's_outermost_heavy_atom_ang": -0.2, "binding_energy_eV": {"r²SCAN": 104.09, "HSE06": 104.15, "PBEsol": 104.2}, "shifts": [{"from": "the substrate's own line", "eV": {"r²SCAN": -0.16, "HSE06": -0.14, "PBEsol": -0.14}, "initial-state_part_in_r²SCAN_eV": -0.32, "final-state_part_in_r²SCAN_eV": 0.16}], "in_r²SCAN": {"bader_charge_without_and_with_the_hole_e": [0.69, -1.3], "correction_for_the_hole's_images_already_included_eV": 2.36}}, {"line": "Si 2p3/2", "atom": "Si4", "which_is": "surface Si bonded to H and 3 Si", "atoms_like_it_with_itself": 1, "bond_lengths_ang": {"H": [1.65], "Si": [2.35, 2.35, 2.37]}, "height_over_the_clean_face's_outermost_heavy_atom_ang": -0.5, "binding_energy_eV": {"r²SCAN": 104.87, "HSE06": 104.96, "PBEsol": 104.92}, "shifts": [{"from": "the substrate's own line", "eV": {"r²SCAN": 0.63, "HSE06": 0.67, "PBEsol": 0.58}, "initial-state_part_in_r²SCAN_eV": 0.48, "final-state_part_in_r²SCAN_eV": 0.15}], "in_r²SCAN": {"bader_charge_without_and_with_the_hole_e": [0.09, -0.78], "correction_for_the_hole's_images_already_included_eV": 2.35}}], "agreement_of_the_functionals": {"shifts_whose_sign_they_agree_on": 4, "shifts_whose_sign_they_disagree_on": 0, "their_mean_span": "0.07 eV, or 4% of the shifts' mean size"}, "clean_face's_top_atoms'_binding_energies_in_r²SCAN_eV": ["Si bonded to 3 Si, 0.0 Å deep: 103.74", "Si bonded to 4 Si, 1.5 Å deep: 104.27", "Si bonded to 3 Si, 0.7 Å deep: 104.46"], "structure": {"about": "In Å, with z along the outward normal. The atoms with lines are numbered, and the rest of the species and the slab's nearest atoms follow.", "cell_ang": [[10.872, 0.0, 0.0], [0.0, 10.872, 0.0], [0.0, 0.0, 23.0]], "atoms": ["B1 0.00 0.00 0.00", "B2 1.87 -1.13 0.13", "Si3 0.11 0.05 -2.02", "Si4 1.79 -1.59 -2.29", "H -1.04 -0.48 0.37", "H 0.63 -1.10 0.45", "H 0.37 0.97 0.59", "H 2.31 -1.77 1.04", "H 2.51 -0.17 -0.19", "H 1.91 -2.13 -0.74", "Si 0.84 -3.48 -3.31", "Si 3.70 -0.64 -3.29", "Si -1.65 -0.82 -3.34", "Si 1.00 1.83 -3.30", "Si 4.64 1.01 -1.85", "Si 2.34 0.56 -4.80", "Si -0.36 -2.15 -4.83"]}, "run_times": ["the ground state of a slab in VASP, in PBEsol and then r²SCAN, with its answer to a field (80 atoms): 501 s on 16 vCPUs (AMD EPYC).", "the ground state of a slab in VASP, in PBEsol and then r²SCAN and then HSE06 (80 atoms): 443 s on 16 vCPUs (AMD EPYC).", "a core hole of a slab in VASP, in PBEsol and then r²SCAN, 4 runs (80 atoms): 156 to 202 s each on 16 vCPUs (AMD EPYC, Intel Xeon).", "a core hole of a slab in VASP, in PBEsol and then r²SCAN and then HSE06, 4 runs (80 atoms): 252 to 315 s each on 16 vCPUs (AMD EPYC, Intel Xeon)."]}